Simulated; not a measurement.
{"formula": "C10H12IN3O6S", "space_group": "P2_1/m", "property": "relaxed structure and formation energy", "method": {"name": "r²SCAN+rVV10", "program": "dft", "known_error": "On molecular and organic crystals with hydrogen in our tests, none with a Hubbard U, it put 14 formation energies 0.1 eV per atom below their measured enthalpies, and made volumes 5% too small, on average. Its competing phases and elements may have used any of our builds. Put on one zero, their energies agreed within 0.13 meV per atom in nine of ten, but about one magnetic run in fifty ended in another state."}, "notes": ["The values with spin–orbit coupling rest on a further run, with no atom moved. All the others leave it out.", "The hull is built from a list of measured and predicted phases of these elements, in the same method. Most of those were relaxed by a learned potential and then loosely by DFT, which in a few left the potential's cell as it was.", "The formation energy leaves out zero-point energy, which matters with so much hydrogen, and in our tests those of compounds rich in N–H bonds lay 0.06 to 0.19 eV per atom below their measured enthalpies.", "The cohesive energy is relative to free atoms, and not to free molecules.", "An organic compound can lie far above the hull and still keep, since its bonds change only over high barriers.", "The groups are judged by their atoms' distances, and leave out bonds to metals.", "A label such as C1 counts that element's sites, in the structure's order.", "The formation energy is relative to graphite, H₂ molecules, O₂ molecules, N₂ molecules, orthorhombic S₈ and solid I₂.", "Our list of phases has no other structure of this formula, so none was compared.", "In a crystal of molecules, the gap in r²SCAN+rVV10 was typically 35 to 45% narrower than by G₀W₀ in our tests."], "structure": {"cell": {"a": 9.737, "b": 7.145, "c": 9.957, "beta": 108.21}, "sites": [["C", "2e", 0.0106, 0.25, 0.1163], ["C", "2e", 0.3061, 0.25, 0.871], ["C", "2e", 0.3132, 0.25, 0.7356], ["C", "2e", 0.4323, 0.25, 0.9886], ["C", "2e", 0.4496, 0.25, 0.7125], ["C", "2e", 0.4693, 0.25, 0.5781], ["C", "2e", 0.5693, 0.25, 0.9738], ["C", "2e", 0.575, 0.25, 0.8322], ["C", "2e", 0.6058, 0.25, 0.5653], ["C", "2e", 0.7253, 0.25, 0.6868], ["H", "2e", 0.2013, 0.25, 0.8877], ["H", "2e", 0.3743, 0.25, 0.4854], ["H", "2e", 0.6243, 0.25, 0.4637], ["H", "2e", 0.7077, 0.25, 0.1763], ["H", "2e", 0.802, 0.25, 0.9003], ["H", "2e", 0.8354, 0.25, 0.6834], ["H", "4f", 0.0109, 0.5317, 0.13], ["H", "4f", 0.0461, 0.0834, 0.2931], ["H", "4f", 0.1778, 0.6389, 0.6012], ["O", "2e", 0.0346, 0.25, 0.6531], ["O", "2e", 0.6969, 0.25, 0.0718], ["O", "2e", 0.7896, 0.25, 0.3402], ["O", "2e", 0.9808, 0.25, 0.9823], ["O", "4f", 0.1573, 0.0811, 0.5091], ["N", "2e", 0.7073, 0.25, 0.8133], ["N", "4f", 0.0271, 0.0885, 0.1873], ["S", "2e", 0.1505, 0.25, 0.5907], ["I", "2e", 0.4032, 0.25, 0.1872]], "relaxed_in": "r²SCAN+rVV10", "before_relaxation": {"source": "a measured one from the Crystallography Open Database", "space_group": "P2_1/m", "cell": {"a": 9.845, "b": 7.335, "c": 10.025, "beta": 108.05}, "sites": [["C", "2e", 0.0098, 0.25, 0.1157], ["C", "2e", 0.3091, 0.25, 0.8731], ["C", "2e", 0.315, 0.25, 0.7383], ["C", "2e", 0.4326, 0.25, 0.9898], ["C", "2e", 0.4501, 0.25, 0.7151], ["C", "2e", 0.4701, 0.25, 0.582], ["C", "2e", 0.5674, 0.25, 0.9737], ["C", "2e", 0.5746, 0.25, 0.8336], ["C", "2e", 0.6052, 0.25, 0.5689], ["C", "2e", 0.7238, 0.25, 0.6901], ["H", "2e", 0.2182, 0.25, 0.8875], ["H", "2e", 0.3898, 0.25, 0.5002], ["H", "2e", 0.6178, 0.25, 0.4783], ["H", "2e", 0.675, 0.25, 0.163], ["H", "2e", 0.789, 0.25, 0.895], ["H", "2e", 0.8177, 0.25, 0.682], ["H", "4f", 0.007, 0.517, 0.133], ["H", "4f", 0.044, 0.09, 0.277], ["H", "4f", 0.176, 0.67, 0.595], ["O", "2e", 0.0395, 0.25, 0.6558], ["O", "2e", 0.6945, 0.25, 0.0727], ["O", "2e", 0.787, 0.25, 0.3417], ["O", "2e", 0.9776, 0.25, 0.9844], ["O", "4f", 0.1609, 0.0861, 0.5141], ["N", "2e", 0.7066, 0.25, 0.8145], ["N", "4f", 0.0289, 0.0932, 0.1878], ["S", "2e", 0.1541, 0.25, 0.5943], ["I", "2e", 0.4054, 0.25, 0.1872]]}}, "values": {"formation_energy_eV_per_atom": -0.455, "energy_above_hull_meV_per_atom": 180, "cohesive_energy_eV_per_atom": 4.73, "band_gap_eV": 2.33, "gap_is_direct": true, "least_direct_gap_eV": 2.33, "density_g_per_cm3": 2.17, "volume_Å3_per_atom": 9.97, "magnetic_order": "none", "formation_energy_with_spin_orbit_eV_per_atom": -0.455, "band_gap_with_spin_orbit_eV": 2.31, "least_direct_gap_with_spin_orbit_eV": 2.31, "covalent_groups_of_non_metals_per_formula_unit": {"CH4N2O": 1, "C9H6INO4S": 1, "H2O": 1}, "dimensions_of_bonding": 0, "is_polar": false, "nearest_neighbours_Å": {"H–O": 0.98, "H–N": 1.01, "C–H": 1.08, "C–O": 1.27, "C–N": 1.32, "C–C": 1.37, "O–S": 1.45, "C–I": 2.08}, "neighbours": {"C1": "1 O at 1.27 Å and 2 N at 1.34 Å", "C2, C6 and C9": "1 H at 1.08 Å and 2 C at 1.37 to 1.41 Å (C–C–C 119 to 121°)", "C3": "2 C at 1.37 and 1.42 Å (120° apart) and 1 S at 1.78 Å", "C4": "2 C at 1.39 and 1.41 Å (122° apart) and 1 I at 2.08 Å", "C5": "3 C (1 at 1.41 and 2 at 1.42 Å)", "C7": "1 O at 1.32 Å and 2 C at 1.39 and 1.43 Å", "C8": "1 N at 1.36 Å and 2 C at 1.42 and 1.43 Å", "C10": "1 H at 1.08 Å, 1 N at 1.32 Å and 1 C at 1.39 Å (N–C–C 120°)", "H1, H2, H3 and H6": "1 C at 1.08 Å", "H4": "1 O at 1.01 Å, facing 1 O at 1.58 Å (O–H···O 157°)", "H5": "1 N at 1.05 Å, facing 1 O at 1.68 Å (N–H···O 156°)", "H7": "1 N at 1.02 Å, facing 1 O at 1.94 Å (N–H···O 168°)", "H8": "1 N at 1.01 Å, facing 1 O at 2.08 Å (N–H···O 160°)", "H9": "1 O at 0.98 Å, facing 1 O at 1.80 Å (O–H···O 168°)", "O1 and O5": "1 S at 1.45 to 1.47 Å", "O2": "1 H at 1.01 Å and 1 C at 1.32 Å", "O3": "2 H at 0.98 Å (109° apart)", "O4": "1 C at 1.27 Å", "N1": "1 H at 1.05 Å and 2 C at 1.32 and 1.36 Å (C–N–C 123°)", "N2": "2 H at 1.01 and 1.02 Å (120° apart) and 1 C at 1.34 Å", "S": "3 O (1 at 1.45 and 2 at 1.47 Å) and 1 C at 1.78 Å", "I": "1 C at 2.08 Å"}, "lowest_mixture_of_other_formulas": [{"formula": "NH4HCO3", "space_group": "Pccn", "share_of_atoms": 0.455, "formation_energy_eV_per_atom": -0.965, "structure_is_from": "the Materials Project"}, {"formula": "C", "share_of_atoms": 0.227}, {"formula": "NH4I", "space_group": "P4/nmm", "share_of_atoms": 0.182, "formation_energy_eV_per_atom": -0.499, "structure_is_from": "the Materials Project"}, {"formula": "C3H3O3N3", "space_group": "C2/c", "share_of_atoms": 0.061, "formation_energy_eV_per_atom": -0.711, "structure_is_from": "the Materials Project"}, {"formula": "CO2", "space_group": "Pa-3", "share_of_atoms": 0.045, "formation_energy_eV_per_atom": -1.384, "structure_is_from": "the Materials Project"}, {"formula": "S", "share_of_atoms": 0.03}], "energy_above_that_mixture_meV_per_atom": 180}, "measured": ["Measured at 298 K: a = 9.845 Å, b = 7.335 Å, c = 10.025 Å and β = 108.05° (Acta Crystallographica E, 2004; COD 2203715). The relaxed volume is 4.4% smaller. In the measured cell, the relaxed fractional coordinates put every atom but H within 0.07 Å of its measured place, and every H within 0.31 Å. A measured place of H is often rough, above all where it was found with X-rays, which hardly see H and put it too near the atom that it is bonded to."], "notes_on_the_results": {"notes": ["DFT reaches this structure both by itself and after a learned potential has taken the relaxation's first steps. No distortion of lower symmetry was looked for, except any that an order of spins or orbitals brings, so the crystal may be unstable against one.", "The strongest bonds, judged by their lengths, form separate C₉H₆O₄NSI, CH₄ON₂ and H₂O groups, and the shortest contact between those is H–O at 1.58 Å. Between atoms other than H it is O–O at 2.54 Å.", "No moments survive from a start with parallel spins.", "The band gap is direct, at the zone-boundary point k = (0.5, 0, 0). The conduction bands are as low at the zone-boundary point k = (0.5, 0, −0.5), to within 0.01 eV. Here k is in the reciprocal axes of the conventional cell."]}, "run_times": {"relaxation_and_ground_state": ["The learned potential PET-MAD, first guess at the structure, which DFT may not use (66 atoms): 52 s on 4 vCPUs (AMD EPYC).", "r²SCAN+rVV10 single point, 3 runs (66 atoms): from 13 s (12 k-points) to 36 s (18 k-points, spin-polarised) on 16 vCPUs (Intel Xeon), summing to 74 s.", "r²SCAN+rVV10 relaxation, 4 runs (66 atoms): from 13 s (60 k-points, 2 steps) to 71 s (18 k-points, 13 steps) on 16 vCPUs, summing to 2.4 min.", "r²SCAN+rVV10 single point with band energies, 2 runs (66 atoms, 18 k-points): 29 s (bands at 41 k-points) and 66 s (bands at 70 k-points) on 16 vCPUs (Intel Xeon).", "r²SCAN+rVV10+SOC single point with band energies (66 atoms, 12 k-points, bands at 11 k-points): 54 s on 16 vCPUs (Intel Xeon).", "Together these used 1.7 vCPU-hours."]}}